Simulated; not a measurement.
{"formula": "K2TiF6", "space_group": "P-3m1", "property": "surface energy and band edges", "of": {"face": "(0 0 0 1)", "termination": "K, with 3 F at 0.34 Å beneath it as cut"}, "method": {"name": "r²SCAN on a slab, with HSE06 for the band edges that are marked so", "program": "dft", "known_error": "In our tests on ten faces, ionisation energies were on average 0.4 eV off in HSE06 and 0.8 in r²SCAN, and up to 1.1 and 1.7 too low (MgO), and seven faces' affinities 0.3 and 0.4 eV off on average, and up to 0.9 and 1.2; the surface energy is untested."}, "notes": ["The cut breaks 21.3 K–F (2.79 Å) bonds per nm², for the two new faces together.", "The slab is bare and stoichiometric. A learned potential (PET-OMat) chose its cut and starting positions, from which r²SCAN relaxed it, with its middle held. A reconstruction may have been missed.", "The remaining notes are on the crystal's structure and ground state.", "The gap of a halide in r²SCAN is typically 25 to 35% too narrow, by our tests."], "structure": {"cell": {"a": 5.7, "c": 4.603}, "sites": [["K", "2d", "1/3", "2/3", 0.2998], ["Ti", "1a", 0, 0, 0], ["F", "6i", 0.1576, 0.8424, 0.7735]], "relaxed_in": "r²SCAN", "starting_structure": "a measured one from the Crystallography Open Database", "slab": {"atoms": 45, "thickness_A": 23.0, "surface_cell": {"a": 5.7, "b": 5.7, "gamma": 120.0}}}, "values": {"surface_energy_J_per_m2": 0.2, "ionisation_energy_eV": 8.48, "electron_affinity_eV": 3.0, "ionisation_energy_hse06_eV": 9.61, "electron_affinity_hse06_eV": 2.46, "gap_at_face_eV": 5.47, "tensile_surface_stress_averaged_over_directions_N_per_m": -0.1, "outer_atoms_move_out_from_slab_middle_A": {"K": -0.23}}, "ground_state": {"method": "r²SCAN", "program": "dft", "energy_above_hull_meV_per_atom": 0, "magnetic_order": "none"}, "run_times": {"this_property": ["The learned potential PET-OMat, first guess at the structure, which DFT may not use (9 atoms): 9 s on 4 vCPUs (AMD EPYC).", "The learned potential PET-OMat, screening and relaxations of candidate slabs, 3 runs (at most 128 atoms): from 44 s (1 face) to 3.8 min (12 faces) on 16 vCPUs (AMD EPYC), summing to 5.3 min.", "r²SCAN relaxation in a fixed cell (27 atoms, 9 k-points, cell with vacuum, 5 steps): 21 s on 4 vCPUs (Intel Xeon).", "r²SCAN relaxation in a fixed cell, 5 runs (cell with vacuum): from 15 s (45 atoms, 9 k-points, 3 steps) to 26 s (45 atoms, 12 k-points, 4 steps) on 16 vCPUs (Intel Xeon), summing to 1.8 min.", "r²SCAN single point, 9 runs: from 11 s (9 atoms, 96 k-points) to 41 s (36 atoms, 9 k-points, cell with vacuum) on 4 vCPUs (Intel Xeon), summing to 4.0 min.", "r²SCAN single point, 3 runs (cell with vacuum): from 10 s (36 atoms, 16 k-points) to 32 s (54 atoms, 16 k-points) on 16 vCPUs, summing to 61 s.", "r²SCAN single point with band energies, 3 runs (cell with vacuum): from 25 s (45 atoms, 16 k-points, bands at 12 k-points) to 70 s (54 atoms, 16 k-points, bands at 26 k-points) on 16 vCPUs (Intel Xeon), summing to 2.7 min.", "r²SCAN single point with band energies, 2 runs (9 atoms, bands at 1 k-point): 5 s (80 k-points) and 6 s (48 k-points) on 4 vCPUs (Intel Xeon).", "HSE06 single point with band energies (9 atoms, 48 k-points, bands at 3 k-points): 11 s on 16 vCPUs (AMD EPYC).", "HSE06 single point, 3 runs (9 k-points, cell with vacuum): from 15 s to 69 s (both of those: 27 atoms) on 16 vCPUs (Intel Xeon), summing to 2.3 min.", "Together these used 3.9 vCPU-hours.", "These runs were for 3 cuts of its faces together."]}}